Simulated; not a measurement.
{"formula": "BaAs2O6", "space_group": "C2/c", "property": "point defect", "of": {"defect": "N on O's site", "site": ["O", "8f", 0.1834, 0.3844, 0.0374]}, "method": {"name": "HSE06 supercell at one k-point, with the atoms held where r²SCAN left them after a search in PBEsol, and corrected for its size", "program": "VASP 6.6.1, with our DFT code for the band gap and the permittivities, and pydefect 0.10.1 for the correction", "known_error": "Only two deep acceptors' levels were checked, which were 0.06 and 0.13 eV deeper than measured."}, "notes": ["Only the nearest neighbours are listed, so longer bonds may be left out.", "The remaining notes are on the crystal's structure and ground state.", "A real form can lie above another if it is made at high pressure or temperature. DFT can also misrank two forms, as r²SCAN puts rutile above anatase, and hcp Co above bcc.", "The gap in r²SCAN is typically 20 to 30% too narrow, by our tests."], "caution": "Some of these results are doubtful; see the notes after them.", "structure": {"cell": {"a": 7.358, "b": 17.848, "c": 4.991, "beta": 128.47}, "sites": [["Ba", "4e", 0, 0.1442, 0.25], ["As", "4e", 0, 0.5344, 0.25], ["As", "4e", 0, 0.6878, 0.25], ["O", "8f", 0.1443, 0.2678, 0.6459], ["O", "8f", 0.1776, 0.4695, 0.6059], ["O", "8f", 0.1834, 0.3844, 0.0374]], "relaxed_in": "r²SCAN", "starting_structure": "a calculated one from the Materials Project"}, "values": {"host_band_gap_eV": 5.0, "stable_charges": null, "transition_levels": [{"charges": "+3/+2", "above_valence_band_eV": 0.34, "below_conduction_band_eV": 4.66}, {"charges": "+2/0", "above_valence_band_eV": null, "below_conduction_band_eV": null}, {"charges": "0/-1", "above_valence_band_eV": 2.23, "below_conduction_band_eV": 2.77}]}, "ground_state": {"method": "r²SCAN", "program": "our DFT code", "energy_above_hull_meV_per_atom": 10, "magnetic_order": "none"}, "notes_on_the_results": {"notes": ["Charges from +3 to −1 were calculated, in a supercell of 72 atoms whose images lie 9.8 Å apart. There, at one mean-value k-point, away from Γ, VASP relaxed 22 defect structures with PBEsol, and then, with r²SCAN, the best at each charge that the defect held. A relaxation stops, often at its first step in the second functional, once it is predicted to gain under 4 meV more in the first or 8 meV in the second, and that gain is counted. One that runs out of steps may have up to 50 meV left. The size correction (after Kumagai and Oba) uses a static permittivity of 9.1 to 10.0 by axis. Of three sites it is on the one that is lowest at a charge of −1, by 0.10 and 0.24 eV in PBEsol. Its other charges were started only there, and on another site its levels may differ.", "VASP then ran HSE06 on five of the defect's structures and on the perfect cell, with the atoms held. Those are the states that were stable in r²SCAN or might become so, and the hybrid hasn't tested any other charge. The valence-band top is the perfect cell's highest level, moved by r²SCAN's step from its k-point to the true top, and the gap of 5.0 eV is HSE06's by our DFT code.", "The study in r²SCAN has these doubts. The closed shell at a charge of +1 came out unstable beside a stable open one, from whose structure it wasn't started. So a lower form or spin of it may have been missed, and its energy and levels aren't settled. The hybrid ran only on its structures, so a level beside a charge of +1 isn't settled here either.", "As the Fermi level rises through the gap, the defect's charge seems to go from +3 to +2, then 0, then −1. (+3/+2) lies 0.34 eV above the valence-band top and 4.66 eV below the conduction-band bottom. (+2/0) isn't settled, and came out 1.16 eV above the valence-band top and 3.84 eV below the conduction-band bottom. It takes more than one electron at once (negative U), and there the charge +1 lies 0.49 eV higher. (0/−1) lies 2.23 eV above the valence-band top and 2.77 eV below the conduction-band bottom.", "Counting from the valence-band top, the study from r²SCAN's energies, in the same gap, has (+3/+2) at 0.43 eV; (+2/0) at 1.07 eV; (0/−1) at 2.25 eV. Not all of that study's levels are settled.", "At a charge of −1, it has 2 As at 1.78 to 1.84 Å, where O had 2 As at 1.77 to 1.89 Å. At a charge of 0, with one unpaired electron and 80% of the atoms' spin on one N, it has 2 As at 1.85 to 1.92 Å, where O had 2 As at 1.77 to 1.89 Å. At a charge of +2, with one unpaired electron and 93% of the atoms' spin on one O and one N, it has 1 O at 1.26 Å and 2 As at 1.91 to 1.97 Å, where O had 2 As at 1.77 to 1.89 Å, and lies 1.7 Å off the site, and 2 O atoms have moved 0.7 to 0.8 Å off their sites. At a charge of +3, it has 1 O at 1.20 Å and 1 As at 2.00 Å, where O had 2 As at 1.77 to 1.89 Å (of which 1 As is now 2.07 Å away), and lies 1.6 Å off the site, and one As atom has moved 0.9 Å off its site.", "In the study in r²SCAN, the last hole at a charge of +3 is bound hardly more deeply, if at all, than one that traps itself in the perfect crystal, which gains 0.88 eV with its self-interaction avoided. So it may belong or pass to the host, and that charge may not be stable. HSE06 often makes so wide a gap too narrow, by a few tenths of an eV or, in the widest, by over 2 eV, so levels may lie further from one edge or both than is given, and one just inside the true gap may be missed.", "The remaining notes are on the crystal's structure and ground state.", "The crystal lies 10 meV per atom above another structure of this formula, one built by analogy with a form of SrAs₂O₆, in space group P6_3/mcm."]}, "run_times": {"this_property": ["Our DFT code, r²SCAN single point (18 atoms, 36 k-points): 9 s on 4 vCPUs (AMD EPYC).", "Our DFT code, HSE06 single point (18 atoms, 24 k-points): 38 s on 16 vCPUs (AMD EPYC).", "Our DFT code, r²SCAN single point with band energies (18 atoms, 72 k-points, bands at 4 k-points): 16 s on 4 vCPUs (AMD EPYC).", "Our DFT code, r²SCAN DFPT Γ-point phonons, permittivity and Born charges with their ground state (18 atoms, 36 k-points, further k-points of its own for the field's response): 40 s on 16 vCPUs (AMD EPYC).", "pydefect, finite-size charge corrections, 27 runs: 2 to 4 s each on 4 vCPUs, summing to 66 s.", "Its runs, timed or not, include those on the perfect crystal, and the semilocal search for the defect's structures."]}}